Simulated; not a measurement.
{"formula": "Zr3Cu4Ga4", "space_group": "Immm", "property": "Bader charges", "method": {"name": "r²SCAN, with Bader's analysis of the density", "program": "our DFT code", "known_error": "In our tests on over 100 crystals, our DFT code's and VASP's mean charges of an element differed by 0.01 e in the median, and by about 0.3 e at most, in perchlorates, where our DFT code's match a calculation with all the electrons."}, "notes": ["Sites are numbered by element in the order of the structure's list, and are given only where an element's atoms differ by 0.05 e or more.", "A Bader charge is not an oxidation state: in a salt it's usually smaller, and in an alloy it also counts how the atoms share the space.", "Our own script averages the atoms' charges, and gives any maximum of the density on a bond between two like atoms of a non-metal or metalloid to those atoms.", "Electrons between the atoms, as in an electride, count as an atom's unless the density has a maximum there."], "structure": {"cell": {"a": 4.05, "b": 6.421, "c": 13.347}, "sites": [["Zr", "2a", 0, 0, 0], ["Zr", "4j", 0.5, 0, 0.3743], ["Cu", "8l", 0, 0.3058, 0.3268], ["Ga", "4h", 0, 0.1965, 0.5], ["Ga", "4i", 0, 0, 0.2147]], "relaxed_in": "r²SCAN", "starting_structure": "a calculated one, made by putting other elements into a structure from the Materials Project or the Crystallography Open Database and relaxing it with the learned potential PET-OMat"}, "values": {"mean_charges_e": {"Zr": 1.52, "Cu": -0.48, "Ga": -0.66}, "charges_of_unlike_sites_e": {"Zr1": 1.48, "Zr2": 1.55, "Ga1": -0.97, "Ga2": -0.35}, "mean_basin_volumes_Å3": {"Zr": 15.1, "Cu": 14.5, "Ga": 17.6}}, "ground_state": {"method": "r²SCAN", "program": "our DFT code", "energy_above_hull_meV_per_atom": 0, "magnetic_order": "none"}, "run_times": {"this_property": ["Our DFT code, r²SCAN single point with Bader charges (11 atoms, 480 k-points): 55 s on 4 vCPUs (AMD EPYC)."]}}